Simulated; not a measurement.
{"series": "Metals at charge +4 in amorphous Y₂O₃", "what_changes": "the metal", "about": "These values are gathered from the members' own records, and the series may have further members that aren't given here. A pair of members is compared in the methods that have both. The methods disagree on it if two put it in opposite orders, each by more than any stated margin, and it's otherwise too close to tell if one is within that margin. Signs are counted likewise. A percentage is null where the mean size is within the margin. Agreement between methods doesn't show that they're right.", "quantities": [{"quantity": "the barrier to moving 10 Å from the lowest site, in eV", "methods_and_checks": ["Plane-wave PAW DFT, at Γ, as means over one to four periodic amorphous cells. The cells were quenched by a learned potential, or built by bond switching with an assumed chemistry and annealed by one, and then relaxed by DFT. r²SCAN found the structures. The other methods are single points at its lowest sites and its one or two highest tops, and may themselves prefer others. DD-PBE0 is PBE0 with 1/ε∞ of exact exchange. The guest is one added atom, and a charge is the whole cell's. The barriers missed their check, as singly charged ions' barriers in SiO₂ and As₂Se₃ were about a quarter too low, and most other films and charges are unchecked. Cells scatter by about 20%, and barriers over 2.8 eV are usually too high, as lower chains are missed."], "members": [{"member": "Zr", "note": "r²SCAN's cells give 7.00. Some have doubts on their state or path. Cell 1 partly crystallised and is left out, though other metals' means in this film may include it.", "r²SCAN+rVV10": 7.04, "PBEsol": 6.21, "HSE06": 6.69, "DD-PBE0": 6.74}, {"member": "Hf", "note": "r²SCAN's cells give 3.62. Some have doubts on their state or path. Cell 1 partly crystallised and is left out, though other metals' means in this film may include it.", "r²SCAN": 3.62, "r²SCAN+rVV10": 3.63, "PBEsol": 3.33, "HSE06": 3.65, "DD-PBE0": 3.68}]}]}